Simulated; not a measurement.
{"material": "amorphous Ti₀.₈Y₀.₂O₁.₉ on InGaP₂", "family": "amorphous insulators on silicon, germanium and other cubic channels", "design": {"channel": "InGaP2", "host": "Ti", "guest": "Y", "share": 0.2, "nitrogen": 0}, "what": "one cell of amorphous Ti₀.₈Y₀.₂O₁.₉", "formula": "Ti32Y8O76", "method": "Quenched from the melt with the learned potential PET-MAD, which also gave the vibrations, and relaxed with its cell in r²SCAN (our DFT code). The gap with vibrations is from one snapshot, so its difference from the gap at rest is noisy. A gap is at Γ. It passes over one filled level for every 20 anions, and up to as many empty ones that are spread over fewer than ten atoms. The number of empty levels that are passed over is 0 in r²SCAN, 0 in HSE06, and in dielectric-dependent PBE0 0 at rest and 2 in the snapshot. So those four gaps may not all end on the same level. With no empty level passed over in each, and the same filled ones, the gaps would be 3.34, 4.54, 4.89 and 4.40 eV. Our DFT code is version 0.2.0, and VASP is version 6.6.1, in our patched build r10. PET-MAD gives forces in two ways, as the gradient of its energy and by a quicker direct prediction, which needn't agree with it. This cell was quenched with the gradient, and the glasses in the method's own check against measurements with the direct forces. The optical permittivity is from r²SCAN in VASP.", "check_against_measurements": {"summary": "This method failed its check, against internal photoemission from one group on 12 channels and photoemission from seven groups on silicon. Between channels, a change in the insulator's conduction edge over the channel's valence edge was 0.68 eV off (root mean square), where 0.5 was allowed and predicting no change gives 0.70. A change of insulator was 0.69 eV off for electrons, against 0.64, and 0.87 for holes, against 0.92. Without silica, both were about twice as far off as predicting no change. Against internal photoemission, the conduction edges of insulators other than silica lay 0.5 eV too low on silicon, on average, and 0.5 eV too high on germanium. Barriers for holes were 0.7 eV too high on average, and Al₂O₃'s and HfO₂'s on silicon 0.9 to 2.3 eV too high. Nine of the alloy channels weren't compared, SiGe among them. The channel's gap, which the barrier for electrons subtracts, is unchecked, as are the density, the permittivity and the bonds.", "properties": {}}, "caveats": ["By our own rule, a cell is partly crystallised if its cations' strongest Bragg peak is over half a perfect crystal's. Glassy ones have 0.15 to 0.4 of it, and some lie between.", "The hybrid's gaps of these glasses can miss those of real films by about 2 eV either way. Silica's is 9.9 eV against a measured 8.9 (Afanas'ev and Stesmans, 2000)."], "quench_ps": 14.7, "partly_crystallised": false, "density_g_cm3": 4.004, "optical_permittivity_zz": 4.85, "gap_ev": {"r2scan": 3.342, "hse06": 4.544, "dielectric_dependent_pbe0": 4.887, "dielectric_dependent_pbe0_with_vibrations": 4.587}, "cations": {"Ti": {"anions_around": 5.625, "median_bond_angstrom": 1.921}, "Y": {"anions_around": 7.125, "median_bond_angstrom": 2.348}}, "largest_force_left_ev_angstrom": 0.036, "structure_from_learned_potential": {"lattice_angstrom": [[11.27, 0.0, 0.0], [0.0, 11.27, 0.0], [0.0, 0.0, 11.27]], "sites_fractional": [["O", 0.7937, 0.3327, 0.4306], ["Ti", 0.2915, 0.077, 0.514], ["O", 0.0346, 0.5194, 0.8388], ["O", 0.4538, 0.2939, 0.8886], ["Ti", 0.2848, 0.3152, 0.9815], ["O", 0.9573, 0.177, 0.0479], ["Y", 0.8825, 0.7904, 0.5173], ["O", 0.2196, 0.7171, 0.0005], ["Ti", 0.3602, 0.6445, 0.0011], ["O", 0.3056, 0.9, 0.8559], ["O", 0.3009, 0.1775, 0.6926], ["Ti", 0.2918, 0.3313, 0.3923], ["O", 0.3717, 0.1883, 0.3329], ["Y", 0.0062, 0.2888, 0.4651], ["O", 0.3205, 0.9866, 0.1641], ["O", 0.5268, 0.6564, 0.6535], ["Ti", 0.5823, 0.9595, 0.4761], ["Ti", 0.5816, 0.095, 0.689], ["O", 0.0822, 0.3748, 0.6504], ["Y", 0.6959, 0.9902, 0.1878], ["O", 0.1453, 0.3494, 0.3282], ["O", 0.6825, 0.1829, 0.9434], ["O", 0.7119, 0.3815, 0.0933], ["O", 0.2374, 0.9767, 0.4021], ["O", 0.543, 0.0524, 0.0814], ["Y", 0.7079, 0.6104, 0.6992], ["O", 0.1639, 0.3626, 0.0772], ["O", 0.892, 0.9829, 0.1793], ["Ti", 0.0358, 0.0996, 0.9161], ["O", 0.6668, 0.1411, 0.5128], ["O", 0.6473, 0.6046, 0.0563], ["Ti", 0.1051, 0.8897, 0.6396], ["O", 0.2548, 0.9617, 0.6298], ["O", 0.7487, 0.9343, 0.4524], ["O", 0.5532, 0.0531, 0.3152], ["O", 0.4718, 0.771, 0.9816], ["O", 0.4105, 0.6287, 0.1594], ["Ti", 0.4239, 0.0973, 0.1927], ["Y", 0.1056, 0.5753, 0.533], ["O", 0.2874, 0.6314, 0.4562], ["O", 0.4045, 0.422, 0.6914], ["Ti", 0.9721, 0.6631, 0.803], ["Ti", 0.9613, 0.1275, 0.2152], ["O", 0.7462, 0.8914, 0.0074], ["Ti", 0.9718, 0.3805, 0.7799], ["Ti", 0.5312, 0.2094, 0.4129], ["Y", 0.466, 0.7975, 0.77], ["O", 0.2585, 0.4287, 0.529], ["O", 0.4584, 0.0883, 0.5316], ["O", 0.5989, 0.8159, 0.1789], ["O", 0.904, 0.9922, 0.9049], ["Ti", 0.8003, 0.2518, 0.0246], ["O", 0.3984, 0.2181, 0.0814], ["O", 0.1169, 0.7684, 0.7556], ["Ti", 0.2694, 0.0531, 0.8016], ["Ti", 0.8008, 0.527, 0.4351], ["O", 0.3144, 0.7816, 0.2751], ["O", 0.6469, 0.7891, 0.8429], ["O", 0.8198, 0.6091, 0.8734], ["O", 0.5597, 0.925, 0.6325], ["Ti", 0.2877, 0.6129, 0.2998], ["Ti", 0.0661, 0.4214, 0.1928], ["O", 0.1043, 0.0737, 0.2345], ["Ti", 0.5211, 0.1618, 0.954], ["Ti", 0.6289, 0.7625, 0.0174], ["O", 0.7711, 0.1796, 0.1826], ["O", 0.0035, 0.2241, 0.824], ["O", 0.6199, 0.4829, 0.848], ["O", 0.9947, 0.7697, 0.9368], ["O", 0.9173, 0.12, 0.3881], ["O", 0.1343, 0.5747, 0.2678], ["O", 0.847, 0.8056, 0.7294], ["O", 0.6652, 0.4585, 0.5535], ["Ti", 0.8435, 0.0704, 0.5209], ["Ti", 0.4809, 0.7587, 0.2796], ["O", 0.0858, 0.7807, 0.5265], ["O", 0.87, 0.7508, 0.1311], ["O", 0.5959, 0.3015, 0.2894], ["O", 0.8565, 0.3748, 0.9286], ["O", 0.2395, 0.3714, 0.8348], ["Ti", 0.2533, 0.3339, 0.6742], ["O", 0.9422, 0.3121, 0.2423], ["Ti", 0.1531, 0.8393, 0.9145], ["Ti", 0.7621, 0.3304, 0.2716], ["O", 0.4816, 0.0649, 0.8222], ["Ti", 0.4533, 0.4566, 0.8393], ["O", 0.7256, 0.0329, 0.7346], ["Ti", 0.1951, 0.9262, 0.2544], ["O", 0.7457, 0.6581, 0.5143], ["O", 0.9621, 0.9702, 0.5832], ["O", 0.2206, 0.1486, 0.9254], ["O", 0.3589, 0.4512, 0.3004], ["Ti", 0.9299, 0.8785, 0.0508], ["O", 0.3921, 0.6142, 0.8409], ["O", 0.5036, 0.8405, 0.4168], ["Ti", 0.7342, 0.3158, 0.6052], ["O", 0.9632, 0.5298, 0.1389], ["O", 0.5183, 0.6168, 0.3476], ["O", 0.8316, 0.4114, 0.6999], ["O", 0.0919, 0.9503, 0.0215], ["Y", 0.4583, 0.5308, 0.5258], ["O", 0.1102, 0.9986, 0.7935], ["O", 0.1979, 0.2086, 0.4995], ["Ti", 0.7406, 0.4986, 0.9589], ["O", 0.9499, 0.6295, 0.6461], ["O", 0.7345, 0.4972, 0.2888], ["Ti", 0.982, 0.6772, 0.2218], ["O", 0.9094, 0.6697, 0.3627], ["O", 0.621, 0.2519, 0.7025], ["O", 0.459, 0.3283, 0.4829], ["Y", 0.5402, 0.4823, 0.1974], ["O", 0.8745, 0.2073, 0.6019], ["O", 0.9594, 0.4764, 0.4559], ["Ti", 0.7763, 0.9093, 0.8271], ["O", 0.0772, 0.8157, 0.2234], ["O", 0.3837, 0.4655, 0.0058]]}, "structure_after_r2scan": {"lattice_angstrom": [[10.773, -0.014, -0.125], [-0.014, 11.459, 0.052], [-0.125, 0.052, 11.622]], "sites_fractional": [["O", 0.8076, 0.3433, 0.4296], ["Ti", 0.2529, 0.0497, 0.4995], ["O", 0.0527, 0.5055, 0.8733], ["O", 0.4721, 0.3035, 0.894], ["Ti", 0.3033, 0.3336, 0.9901], ["O", 0.964, 0.174, 0.0518], ["Y", 0.8832, 0.8071, 0.4555], ["O", 0.2486, 0.7338, 0.0057], ["Ti", 0.3883, 0.6521, 0.0021], ["O", 0.3213, 0.9022, 0.8464], ["O", 0.2889, 0.1818, 0.6858], ["Ti", 0.2787, 0.3261, 0.386], ["O", 0.3626, 0.2045, 0.3067], ["Y", 0.0161, 0.3059, 0.4854], ["O", 0.3315, 0.9684, 0.1759], ["O", 0.5295, 0.6501, 0.6508], ["Ti", 0.5649, 0.9695, 0.4704], ["Ti", 0.5924, 0.0954, 0.693], ["O", 0.082, 0.3795, 0.675], ["Y", 0.6918, 0.9966, 0.1943], ["O", 0.1244, 0.3548, 0.3205], ["O", 0.6895, 0.1791, 0.949], ["O", 0.7004, 0.3766, 0.0957], ["O", 0.1989, 0.9458, 0.3925], ["O", 0.5389, 0.0543, 0.0795], ["Y", 0.7274, 0.6083, 0.7022], ["O", 0.1669, 0.3654, 0.0754], ["O", 0.8935, 0.9841, 0.1801], ["Ti", 0.0512, 0.1002, 0.9269], ["O", 0.6488, 0.1352, 0.5099], ["O", 0.6538, 0.5929, 0.071], ["Ti", 0.0641, 0.8747, 0.6655], ["O", 0.2178, 0.9658, 0.6324], ["O", 0.7402, 0.95, 0.4203], ["O", 0.544, 0.0597, 0.3052], ["O", 0.5139, 0.7596, 0.9687], ["O", 0.4164, 0.6344, 0.1608], ["Ti", 0.419, 0.0977, 0.1879], ["Y", 0.1076, 0.5788, 0.5817], ["O", 0.2711, 0.6126, 0.4629], ["O", 0.4047, 0.4301, 0.6844], ["Ti", 0.992, 0.6473, 0.8402], ["Ti", 0.9634, 0.1316, 0.2137], ["O", 0.7422, 0.8862, 0.9925], ["Ti", 0.9732, 0.3766, 0.8042], ["Ti", 0.5154, 0.2079, 0.405], ["Y", 0.4824, 0.7879, 0.7665], ["O", 0.2281, 0.3995, 0.526], ["O", 0.421, 0.0748, 0.4896], ["O", 0.6045, 0.8144, 0.1904], ["O", 0.9108, 0.9941, 0.9263], ["Ti", 0.8011, 0.2543, 0.0385], ["O", 0.3962, 0.2198, 0.0745], ["O", 0.1303, 0.7548, 0.7741], ["Ti", 0.271, 0.05, 0.7892], ["Ti", 0.8041, 0.5341, 0.4351], ["O", 0.3005, 0.7671, 0.2822], ["O", 0.6818, 0.7909, 0.7876], ["O", 0.8248, 0.6138, 0.8926], ["O", 0.5486, 0.944, 0.6263], ["Ti", 0.2772, 0.605, 0.3093], ["Ti", 0.0614, 0.4247, 0.1795], ["O", 0.1137, 0.0732, 0.2262], ["Ti", 0.5212, 0.1627, 0.9528], ["Ti", 0.6654, 0.7549, 0.0566], ["O", 0.7662, 0.1776, 0.1869], ["O", 0.006, 0.2233, 0.8352], ["O", 0.6232, 0.4914, 0.851], ["O", 0.007, 0.7695, 0.9574], ["O", 0.9213, 0.1404, 0.3778], ["O", 0.125, 0.5748, 0.2435], ["O", 0.9111, 0.8491, 0.7382], ["O", 0.6737, 0.4683, 0.549], ["Ti", 0.8401, 0.079, 0.4982], ["Ti", 0.4735, 0.7551, 0.2836], ["O", 0.0588, 0.7675, 0.55], ["O", 0.8414, 0.7517, 0.1213], ["O", 0.5927, 0.3006, 0.2944], ["O", 0.8583, 0.3747, 0.9405], ["O", 0.2609, 0.3773, 0.8409], ["Ti", 0.2578, 0.335, 0.6835], ["O", 0.9283, 0.3199, 0.2104], ["Ti", 0.1698, 0.8452, 0.9181], ["Ti", 0.7629, 0.333, 0.2759], ["O", 0.4824, 0.0779, 0.8171], ["Ti", 0.4522, 0.4597, 0.8342], ["O", 0.7367, 0.0393, 0.7425], ["Ti", 0.1834, 0.9205, 0.2397], ["O", 0.7728, 0.6682, 0.5204], ["O", 0.9503, 0.9726, 0.5546], ["O", 0.2293, 0.1384, 0.9144], ["O", 0.3512, 0.4515, 0.3018], ["Ti", 0.9362, 0.8842, 0.0525], ["O", 0.3892, 0.6114, 0.8435], ["O", 0.4971, 0.8434, 0.4126], ["Ti", 0.7396, 0.3211, 0.6053], ["O", 0.9443, 0.5299, 0.1186], ["O", 0.5097, 0.6188, 0.3544], ["O", 0.8304, 0.4025, 0.712], ["O", 0.1104, 0.9508, 0.0306], ["Y", 0.4662, 0.5275, 0.5246], ["O", 0.1058, 0.9878, 0.8088], ["O", 0.1792, 0.186, 0.4681], ["Ti", 0.743, 0.4981, 0.9697], ["O", 0.9443, 0.6138, 0.6964], ["O", 0.7288, 0.4938, 0.2911], ["Ti", 0.9662, 0.6678, 0.1989], ["O", 0.8937, 0.6607, 0.3354], ["O", 0.6208, 0.2551, 0.6904], ["O", 0.4462, 0.3237, 0.4797], ["Y", 0.5362, 0.4787, 0.1976], ["O", 0.8711, 0.2071, 0.5924], ["O", 0.9657, 0.4979, 0.4792], ["Ti", 0.7912, 0.9099, 0.8242], ["O", 0.0567, 0.8118, 0.2036], ["O", 0.3994, 0.4704, 0.0146]]}, "run_times": ["r²SCAN and HSE06 on the channel's crystal in our DFT code (8 atoms): 85 s on 16 vCPUs (Intel Xeon).", "melt and quench of the insulator on the channel with PET-MAD, 10 runs (245 atoms): 1,156 to 2,192 s each on 16 vCPUs (AMD EPYC).", "r²SCAN relaxation of the stack in our DFT code, 10 runs (245 atoms): 227 to 629 s each on 16 vCPUs (AMD EPYC, Intel Xeon).", "melt, quench and vibrations of the glass with PET-MAD, on its energy's gradient, 6 runs (116 atoms): 3,520 to 4,761 s each on 4 vCPUs (AMD EPYC).", "r²SCAN relaxation of the glass in our DFT code, 6 runs (116 atoms): 169 to 1,050 s each on 16 vCPUs (AMD EPYC, Intel Xeon).", "levels of the glass in our DFT code, once with HSE06 and twice with dielectric-dependent PBE0, 6 runs (116 atoms): 367 to 795 s each on 16 vCPUs (AMD EPYC, Intel Xeon)."]}